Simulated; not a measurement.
{"formula": "YbBeF4", "space_group": "P2_1/c", "property": "Bader charges", "method": {"name": "r²SCAN, with Bader's analysis of the density", "program": "our DFT code", "known_error": "In our tests on over 100 crystals, our DFT code's and VASP's mean charges of an element differed by 0.01 e in the median, and by about 0.3 e at most, in perchlorates, where our DFT code's match a calculation with all the electrons."}, "notes": ["A Bader charge is not an oxidation state: in a salt it's usually smaller, and in an alloy it also counts how the atoms share the space.", "Our own script averages the atoms' charges, and gives any maximum of the density on a bond between two like atoms of a non-metal or metalloid to those atoms.", "The values leave out spin–orbit coupling.", "The remaining notes are on the crystal's structure and ground state.", "r²SCAN binds trivalent Yb too weakly, by about 0.6 eV for each Yb atom beyond its usual error, and divalent YbCl₂ by 0.4, in our tests against measurement.", "r²SCAN puts ytterbium's filled 4f states too high, so the real gap may be much wider than r²SCAN's.", "The ground state's two gaps alone don't show whether spin–orbit coupling has inverted the bands.", "With spin–orbit coupling a gap in r²SCAN is usually too narrow, unless the bands are inverted, so it needn't be nearer the real one than the gap without."], "values": {"mean_charges_e": {"Yb": 1.73, "Be": 1.78, "F": -0.88}, "mean_basin_volumes_Å3": {"Yb": 14.5, "Be": 1.3, "F": 13.6}}, "structure": {"cell": {"a": 6.34, "b": 6.862, "c": 7.984, "beta": 126.29}, "sites": [["Yb", "4e", 0.1821, 0.1558, 0.278], ["Be", "4e", 0.3107, 0.6617, 0.1977], ["F", "4e", 0.119, 0.662, 0.6139], ["F", "4e", 0.1825, -0.0034, 0.7485], ["F", "4e", 0.3385, 0.6029, 0.0245], ["F", "4e", 0.406, 0.2105, 0.1192]], "relaxed_in": "r²SCAN", "starting_structure": "a calculated one from the Materials Project"}, "ground_state": {"method": "r²SCAN", "program": "our DFT code", "energy_above_hull_meV_per_atom": 0, "magnetic_order": "none"}, "run_times": {"this_property": ["Our DFT code, r²SCAN single point with Bader charges (24 atoms, 144 k-points): 18 s on 16 vCPUs (AMD EPYC)."]}}